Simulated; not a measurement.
{"formula": "TlMnCl3", "space_group": "Pnma", "property": "refractive index and optical absorption", "method": {"name": "r²SCAN+U+rVV10 by independent particles, moved to HSE06's gap, without excitons, local fields, phonons or spin–orbit coupling", "program": "dft", "known_error": "We have no test on magnets, and in our tests on 54 other crystals with direct gaps over 1.2 eV, it missed the refractive index measured below the gap by 3% on average."}, "notes": ["In a magnet one shift for all transitions is crude, and those within an ion's own shell, which colour many such crystals, are missing. If p, d or f levels of Tl form a band edge, spin–orbit coupling mixes them, which can brighten a weak or forbidden transition, though not one that parity forbids, and can shrink the spread between polarisations.", "Spin–orbit coupling, which is left out, narrows the band gap by an estimated 0.27 eV, and may move the onsets by as much.", "The onsets share the error of HSE06's gap. In our tests on 44 magnetic insulators of 3d metals, HSE06 missed the measured gap, mostly an edge of absorption, by 0.7 eV on average, and was usually too wide.", "Coordinates of k are in the reciprocal axes of the conventional cell.", "The remaining notes are on the crystal's structure and ground state.", "In our tests on five chlorides and bromides, the gap in r²SCAN with a U was up to 1.5 eV too narrow.", "With spin–orbit coupling a gap in r²SCAN+U+rVV10 is usually too narrow, so it needn't be nearer the real one than the gap without.", "r²SCAN+U+rVV10 can choose the wrong magnetic order, or give one to a crystal that really has none."], "caution": "The crystal's structure or ground state is in some doubt; see the notes after the results.", "structure": {"cell": {"a": 8.848, "b": 3.807, "c": 14.618}, "sites": [["Tl", "4c", 0.0643, 0.25, 0.1752], ["Mn", "4c", 0.3367, 0.25, 0.9439], ["Cl", "4c", 0.2196, 0.25, 0.7925], ["Cl", "4c", 0.3264, 0.25, 0.5022], ["Cl", "4c", 0.4758, 0.25, 0.1002]], "relaxed_in": "r²SCAN+U+rVV10 (U = 1.7 eV on Mn)", "starting_structure": "a calculated one from the Materials Project"}, "values": {"refractive_index_at_long_wavelengths": 2.0, "electronic_permittivity": 3.99, "refractive_index_at_589_nm": 2.05, "refractive_index_at_589_nm_by_polarisation": {"along a": 2.05, "along b": 2.07, "along c": 2.05}, "birefringence_at_long_wavelengths": 0.013, "birefringence_at_589_nm": 0.019, "abbe_number": 25, "onset_of_direct_absorption_at_1_per_μm_eV": 4.06, "onset_above_band_gap_eV": 0.35, "onset_of_direct_absorption_at_10_per_μm_eV": 5.11, "direct_absorption_at_589_nm_per_μm": 0, "efficiency_of_an_ideal_solar_cell_0.5_μm_thick_by_direct_absorption_percent": 0.0}, "measured": ["Measured on TlMnCl3 (G0, cubic perovskite, Pm-3m): refractive index 1.9527 (at 546.1 nm, 337 K).", "Measured on TlMnCl3 (G0, cubic perovskite, Pm-3m): refractive index 1.9459 (at 577 nm, 337 K)."], "ground_state": {"method": "r²SCAN+U+rVV10", "program": "dft", "energy_above_hull_meV_per_atom": 0, "magnetic_order": "antiferromagnetic", "kind_of_order_is_decided_in_this_method": false}, "notes_on_the_results": {"notes": ["Every transition is moved up by 0.59 eV, which makes the least direct gap 4.06 eV, as in HSE06. The band gap in HSE06 is 3.71 eV, and without phonons nothing is absorbed between the two.", "The transition across r²SCAN+U+rVV10's least direct gap, at a point near k = (0, 0.47, 0), is weak: its Kane energy 2|p|²/m is 0.83 eV, as a mean over polarisations (0.00 along a, 2.5 along b and 0.00 along c). The first transition at that point whose mean Kane energy is 1 eV or more lies 0.37 eV higher.", "Some polarisation reaches 1 per μm at 4.06 eV, and at 4.42 eV all of them do, a spread of 0.36 eV. By axis, it is first reached at 4.42 eV along a, 4.06 eV along b and 4.35 eV along c.", "Up to 11 eV, the mean ε₂, smoothed, has a peak of 6.0 at 6.7 eV.", "The remaining notes are on the crystal's structure and ground state.", "The magnetic order is undecided, since the lowest states are too close to rank with confidence.", "The gap depends on the order: in r²SCAN+U+rVV10 and on the same k-points, another state, with a net moment of 5.0 μB per formula unit, has a gap that is 0.15 eV narrower."]}, "run_times": {"this_property": ["HSE06 single point with band energies (20 atoms, 18 k-points, bands at 9 k-points, spin-polarised): 70 s on 16 vCPUs (AMD EPYC).", "r²SCAN+U+rVV10 single point with independent-particle optics, 2 runs (20 atoms, 84 k-points, spin-polarised): 67 s (1 k-point for the optics, 60 empty bands) and 25 min (110 empty bands) on 16 vCPUs (AMD EPYC).", "Together these used 7.4 vCPU-hours."]}}